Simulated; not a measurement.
{"formula": "Sr3GaN3", "space_group": "P6_3/m", "property": "point defect", "of": {"defect": "Sr on Ga's site"}, "method": {"name": "r²SCAN supercell at one k-point, searched from several starting structures in PBEsol, corrected for its size, and set against HSE06's band edges", "program": "VASP 6.6.1, with our DFT code for the band edges and the permittivity, and pydefect 0.10.1 for the correction"}, "notes": ["Charges from +1 to −1 were calculated, in a supercell of 84 atoms whose images lie 10.8 Å apart. There, at one mean-value k-point, away from Γ, VASP relaxed twelve defect structures with PBEsol, and then, with r²SCAN, the best at each charge that the defect held. A relaxation stops, often at its first step in the second functional, once it is predicted to gain under 4 meV more in the first or 8 meV in the second, and that gain is counted. One that runs out of steps may have up to 50 meV left. The size correction (after Kumagai and Oba) uses a static permittivity of 13.7 to 14.3 by axis.", "Each charge's spin was chosen at a k-point that splits degenerate levels, and in PBEsol unless another came close there, so a higher one may be the true one. Only the nearest neighbours are listed, so longer bonds may be left out."], "caution": "Some of these results are doubtful; see the notes after them.", "structure": {"cell": {"a": 7.57, "c": 5.408}, "sites": [["Sr", "6h", 0.358, 0.0719, 0.25], ["Ga", "2c", "1/3", "2/3", 0.25], ["N", "6h", 0.0956, 0.693, 0.25]], "relaxed_in": "r²SCAN", "starting_structure": "a measured one from the Crystallography Open Database"}, "values": {"host_band_gap_eV": 1.42, "stable_charges": [1, 0, -1], "transition_levels": [{"charges": "+1/0", "above_valence_band_eV": 0.71, "below_conduction_band_eV": 0.71}, {"charges": "0/-1", "above_valence_band_eV": 1.07, "below_conduction_band_eV": 0.35}], "formation_energy_with_fermi_level_at_valence_band_top_eV": {"+1": 2.43, "0": 3.15, "-1": 4.22}, "formation_energy_with_fermi_level_in_mid_gap_eV": 3.14, "growth_for_these_energies": {"favours_the_defect": "most", "chemical_potentials_from_elements_at_0_K_eV": {"Sr": -0.51, "Ga": -1.01}, "in_equilibrium_with": ["N₂ gas at 1000 K and 1 bar", "solid Sr₂N from the Materials Project"]}, "opposite_growth": {"chemical_potentials_from_elements_at_0_K_eV": {"Sr": -0.66, "Ga": -0.57}, "in_equilibrium_with": ["N₂ gas at 1000 K and 1 bar", "solid SrGa₂ from the Materials Project"], "adds_to_formation_energy_eV": 0.59}, "unpaired_electrons": {"+1": 2, "0": 1, "-1": 0}, "capture_of_a_carrier": {"charge_before": -1, "captures": "hole", "zero_phonon_line_eV": 1.08, "relaxation_energy_eV": 0.32, "mean_phonon_energy_meV": 36, "huang_rhys_factor": 9.1, "classical_barrier_to_nonradiative_capture_eV": 0.44, "emission_peak_if_radiative_eV": 0.75, "emission_width_at_300_K_eV": 0.33}}, "ground_state": {"method": "r²SCAN", "program": "our DFT code", "energy_above_hull_meV_per_atom": 0, "magnetic_order": "none"}, "notes_on_the_results": {"notes": ["Aligned by the mean electrostatic potential, HSE06's valence-band top lies 0.47 eV below r²SCAN's, and its conduction-band bottom 0.06 eV above r²SCAN's, whose gap is 0.89 eV with the supercell's settings. Unless it is said below, a deep level stays put while those edges move, so its depth changes by that edge's shift.", "At a charge of −1, it has 3 N at 2.38 Å, where Ga had 3 N at 1.91 Å, and lies 0.7 Å off the site. At a charge of 0, with one unpaired electron and 48% of the atoms' spin on one N, it has 3 N at 2.32 to 2.34 Å, where Ga had 3 N at 1.91 Å, and lies 0.6 Å off the site. At a charge of +1, with two unpaired electrons and 77% of the atoms' spin on three N, it has 3 N at 2.30 Å, where Ga had 3 N at 1.91 Å, and lies 0.5 Å off the site.", "At a charge of −1 the defect can capture a hole from the valence-band top, which frees 1.08 eV. The atoms then move, by 2.3 amu^½ Å in mass-weighted distance, and give 0.32 eV to phonons, so the emission peaks at 0.75 eV. Of that relaxation, 0.16 eV is the correction for the cell's size, mostly for the ions' polarisation beyond it. The motion and its forces are only those within the cell. By the forces that set off that motion, the phonons' mean energy is 36 meV, and so the Huang–Rhys factor is 9.1. That makes the band 0.25 eV wide at half its height in the cold, and 0.33 eV at 300 K. The two states' parabolas cross 0.44 eV up, which is the classical barrier to capture without light. Any error in HSE06's gap passes into these energies. Stiff modes rule the phonons' mean energy, so the Huang–Rhys factor is a lower bound. In our tests in GaN, this method's emission peaks were 0.15 to 0.9 eV too low.", "N₂ is taken as no richer than at 1000 K and 1 bar, and all else is at 0 K. The supercell's shape and volume were held, and the strain around this Sr reaches its images, so the formation energies may be too high or too low.", "The remaining notes are on the crystal's structure and ground state.", "At its size, the gap in r²SCAN is typically 20 to 40% too narrow, by our tests, and can be under half the real one."], "on_the_method": {"known_error": "This sort of defect wasn't checked systematically, but donors' levels deeper than 0.1 eV were 0.4 eV from measured ones on average, and anion vacancies' 0.6 eV; formation energies were 0.5 eV off for Schottky and Frenkel pairs, nearly all in halides, and a like calculation of neutral oxygen vacancies was 0.8 eV off."}}, "run_times": {"this_property": ["Our DFT code, r²SCAN single point (14 atoms, 45 k-points): 5 s on 4 vCPUs (Intel Xeon 6975P-C).", "Our DFT code, HSE06 single point with band energies (14 atoms, 80 k-points, bands at 1 k-point): 49 s on 16 vCPUs (AMD EPYC).", "Our DFT code, r²SCAN single point with band energies (14 atoms, 96 k-points, bands at 4 k-points): 10 s on 4 vCPUs (AMD EPYC).", "Our DFT code, r²SCAN DFPT Γ-point phonons, permittivity and Born charges with their ground state (14 atoms, 96 k-points, further k-points of its own for the field's response): 2.0 min on 4 vCPUs (AMD EPYC 9R45).", "pydefect, finite-size charge corrections, 19 runs: 2 to 4 s each on 4 vCPUs (AMD EPYC), summing to 47 s.", "Its runs, timed or not, include those on the perfect crystal, and any on an element, but not those behind its hull of competing phases."]}}